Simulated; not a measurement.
{"formula": "NaBiSnCl6", "space_group": "P-31c", "property": "relaxed structure and formation energy", "method": {"name": "r²SCAN+rVV10", "program": "dft"}, "notes": ["A learned potential took the relaxation's first steps, and DFT finished it. No distortion of lower symmetry was looked for, except any that an order of spins or orbitals brings, so the crystal may be unstable against one.", "The values with spin–orbit coupling rest on a further run, with no atom moved. All the others leave it out. In our tests on four compounds of Pb, formation energies lay 0.12 eV per atom below measured enthalpies on average without the coupling, and 0.03 below with it.", "The hull is built from a list of measured and predicted phases of these elements, in the same method. Most of those were relaxed by a learned potential and then loosely by DFT, which in a few left the potential's cell as it was.", "Without spin–orbit coupling, which lowers free atoms of Tl, Pb, Bi and Po, the cohesive energy is too high.", "Through its 6 Cl, Na shares edges with 3 Bi, and corners with 6 Sn. Through its 6 Cl, Bi shares edges with 3 Na, and corners with 6 Sn. Through its 6 Cl, Sn shares corners with 6 Na and 6 Bi.", "The formation energy is relative to bcc Na, rhombohedral Bi, grey Sn and Cl₂ molecules.", "Our list of phases has no other structure of this formula, so none was compared.", "Without spin–orbit coupling, the gap in r²SCAN+rVV10 of a compound of Pb, Bi or Po can be far wider than the real one, as it is in PbTe and Bi₂Te₃.", "With spin–orbit coupling a gap in r²SCAN+rVV10 is usually too narrow, so it needn't be nearer the real one than the gap without."], "values": {"formation_energy_eV_per_atom": -1.405, "energy_above_hull_meV_per_atom": 28, "cohesive_energy_eV_per_atom": 3.07, "band_gap_eV": 2.65, "gap_is_direct": true, "least_direct_gap_eV": 2.65, "density_g_per_cm3": 3.68, "volume_Å3_per_atom": 28.26, "magnetic_order": "none", "formation_energy_with_spin_orbit_eV_per_atom": -1.353, "band_gap_with_spin_orbit_eV": 1.65, "least_direct_gap_with_spin_orbit_eV": 1.65, "dimensions_of_bonding": 3, "is_polar": false, "nearest_neighbours_Å": {"Bi–Cl": 2.72, "Na–Cl": 2.75, "Sn–Cl": 2.83}, "neighbours": {"Na": "6 Cl at 2.75 Å [NaCl₆ octahedron, angles 86 to 92°]", "Bi": "6 Cl at 2.72 Å [BiCl₆ octahedron]", "Sn": "6 Cl at 2.83 Å [SnCl₆ octahedron, angles 87 to 93°]", "Cl": "1 Bi at 2.72 Å, 1 Na at 2.75 Å and 1 Sn at 2.83 Å"}, "shortest_distances_of_other_pairs_Å": {"Na–Bi": 3.99}, "lowest_mixture_of_other_formulas": [{"formula": "NaSn2Cl5", "space_group": "Pnnm", "share_of_atoms": 0.444, "formation_energy_eV_per_atom": -1.456, "structure_is_from": "the Materials Project"}, {"formula": "NaBiCl4", "space_group": "P-1", "share_of_atoms": 0.333, "formation_energy_eV_per_atom": -1.537, "structure_is_from": "our own calculations"}, {"formula": "BiCl3", "space_group": "Cmc2_1", "share_of_atoms": 0.222, "formation_energy_eV_per_atom": -1.23, "structure_is_from": "our own calculations"}], "energy_above_that_mixture_meV_per_atom": 28}, "structure": {"cell": {"a": 6.914, "c": 12.287}, "sites": [["Na", "2c", "1/3", "2/3", 0.25], ["Bi", "2d", "2/3", "1/3", 0.25], ["Sn", "2b", 0, 0, 0], ["Cl", "12i", 0.0041, 0.3461, 0.6254]], "relaxed_in": "r²SCAN+rVV10", "before_relaxation": {"source": "a calculated one from the Alexandria database", "space_group": "P-31c", "cell": {"a": 7.054, "c": 12.523}, "sites": [["Na", "2c", "1/3", "2/3", 0.25], ["Bi", "2d", "2/3", "1/3", 0.25], ["Sn", "2b", 0, 0, 0], ["Cl", "12i", 0.0107, 0.3454, 0.6272]]}}, "notes_on_the_results": {"notes": ["No moments survive from a start with parallel spins.", "The band gap is direct, at Γ."], "on_the_method": {"known_error": "On compounds with a large volume per atom in our tests, it missed measured formation enthalpies by 0.06 eV per atom and volumes by 1.7% on average. Its competing phases and elements may have used any of our builds. Put on one zero, their energies agreed within 0.13 meV per atom in nine of ten, but about one magnetic run in fifty ended in another state."}}, "run_times": {"relaxation_and_ground_state": ["The learned potential PET-MAD, first guess at the structure, which DFT may not use (18 atoms): 13 s on 4 vCPUs (AMD EPYC).", "r²SCAN+rVV10 single point, 3 runs (18 atoms): from 13 s (18 k-points) to 38 s (32 k-points, spin-polarised) on 4 vCPUs (Intel Xeon), summing to 72 s.", "r²SCAN+rVV10 relaxation (18 atoms, 32 k-points, 7 steps): 14 s on 16 vCPUs (Intel Xeon).", "r²SCAN+rVV10 single point with band energies (18 atoms, 32 k-points, bands at 24 k-points): 9 s on 16 vCPUs (Intel Xeon).", "r²SCAN+rVV10 single point with band energies (18 atoms, 32 k-points, bands at 10 k-points): 24 s on 4 vCPUs (Intel Xeon).", "r²SCAN+rVV10+SOC single point with band energies, 2 runs (18 atoms, 18 k-points): 13 s (with a search for the band edges over many further k-points) and 14 s (bands at 6 k-points) on 16 vCPUs (Intel Xeon).", "Together these used 21 vCPU-minutes."]}}